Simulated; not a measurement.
{"formula": "Ta2S3", "space_group": "P6_322", "property": "shifts of the vibrations at Γ with pressure", "method": {"name": "harmonic modes at Γ, from force constants by displacements in r²SCAN, in cells with 1% less and more volume, with the shape and atoms relaxed, in the same magnetic order", "program": "The DFT code, with our own scripts for the modes and their slopes", "known_error": "We haven't tested a magnet's slopes against measurement, but in 14 insulators without moments, half of 62 measured slopes, all under 10 cm⁻¹ per GPa, were met within 0.4."}, "notes": ["A Grüneisen parameter is −d ln ν/d ln V, and a slope is that times the frequency over the bulk modulus, both at zero pressure and 0 K.", "In our tests, two codes' Grüneisen parameters differed by up to 0.15 for lines above 170 cm⁻¹, and mostly by up to 0.4 for those from 90 to 150, and none under 90 was compared. For a line near 90 cm⁻¹ that pressure softens fast, they were −5.9 and −4.4.", "Polar modes are taken at their transverse frequencies.", "The values leave out spin–orbit coupling.", "The remaining notes are on the crystal's structure and ground state.", "The magnetic orders were compared without spin–orbit coupling, which is strong on Ta, and can change which is lowest.", "r²SCAN can choose the wrong magnetic order, or give one to a crystal that really has none."], "caution": "The crystal's structure or ground state is in some doubt; see the notes after the results.", "values": {"highest_mode_slope_cm-1_per_GPa": 4.3, "highest_mode_gruneisen_parameter": 1.2, "least_gruneisen_parameter_of_modes_from_50_cm-1": 0.33, "modes": [{"frequency_cm-1": 62, "symmetry": "E2", "allowed_in": "Raman", "gruneisen_parameter": 1.4, "slope_cm-1_per_GPa": 0.7, "kinetic_energy_and_motion": "Ta 78%, S 22%"}, {"frequency_cm-1": 93, "symmetry": "B2", "allowed_in": "neither Raman nor infrared", "gruneisen_parameter": 1.6, "slope_cm-1_per_GPa": 1.3, "kinetic_energy_and_motion": "Ta 80%, S 20%"}, {"frequency_cm-1": 107, "symmetry": "E2", "allowed_in": "Raman", "gruneisen_parameter": 1.1, "slope_cm-1_per_GPa": 1.0, "kinetic_energy_and_motion": "Ta 95%"}, {"frequency_cm-1": 125, "symmetry": "E1", "allowed_in": "Raman and infrared", "gruneisen_parameter": 1.1, "slope_cm-1_per_GPa": 1.2, "kinetic_energy_and_motion": "Ta 95%"}, {"frequency_cm-1": 139, "symmetry": "E2", "allowed_in": "Raman", "gruneisen_parameter": 0.9, "slope_cm-1_per_GPa": 1.1, "kinetic_energy_and_motion": "Ta 89%"}, {"frequency_cm-1": 142, "symmetry": "E1", "allowed_in": "Raman and infrared", "gruneisen_parameter": 1.1, "slope_cm-1_per_GPa": 1.4, "kinetic_energy_and_motion": "Ta 93%"}, {"frequency_cm-1": 148, "symmetry": "A2", "allowed_in": "infrared", "gruneisen_parameter": 0.7, "slope_cm-1_per_GPa": 0.8, "kinetic_energy_and_motion": "Ta 87%"}, {"frequency_cm-1": 151, "symmetry": "B1", "allowed_in": "neither Raman nor infrared", "gruneisen_parameter": 1.3, "slope_cm-1_per_GPa": 1.7, "kinetic_energy_and_motion": "Ta 92%"}, {"frequency_cm-1": 151, "symmetry": "E1", "allowed_in": "Raman and infrared", "gruneisen_parameter": 1.0, "slope_cm-1_per_GPa": 1.3, "kinetic_energy_and_motion": "Ta 89%"}, {"frequency_cm-1": 153, "symmetry": "E2", "allowed_in": "Raman", "gruneisen_parameter": 1.1, "slope_cm-1_per_GPa": 1.5, "kinetic_energy_and_motion": "Ta 90%"}, {"frequency_cm-1": 156, "symmetry": "B1", "allowed_in": "neither Raman nor infrared", "gruneisen_parameter": 1.1, "slope_cm-1_per_GPa": 1.5, "kinetic_energy_and_motion": "Ta 93%"}, {"frequency_cm-1": 156, "symmetry": "B2", "allowed_in": "neither Raman nor infrared", "gruneisen_parameter": 0.7, "slope_cm-1_per_GPa": 1.0, "kinetic_energy_and_motion": "Ta 90%"}, {"frequency_cm-1": 158, "symmetry": "A2", "allowed_in": "infrared", "gruneisen_parameter": 2.2, "slope_cm-1_per_GPa": 2.9, "kinetic_energy_and_motion": "Ta 97%"}, {"frequency_cm-1": 163, "symmetry": "A1", "allowed_in": "Raman", "gruneisen_parameter": 0.9, "slope_cm-1_per_GPa": 1.3, "kinetic_energy_and_motion": "Ta 91%"}, {"frequency_cm-1": 274, "symmetry": "E1", "allowed_in": "Raman and infrared", "gruneisen_parameter": 0.56, "slope_cm-1_per_GPa": 1.3, "kinetic_energy_and_motion": "S 98%"}, {"frequency_cm-1": 275, "symmetry": "E2", "allowed_in": "Raman", "gruneisen_parameter": 0.55, "slope_cm-1_per_GPa": 1.3, "kinetic_energy_and_motion": "S 96%"}, {"frequency_cm-1": 298, "symmetry": "E2", "allowed_in": "Raman", "gruneisen_parameter": 0.65, "slope_cm-1_per_GPa": 1.7, "kinetic_energy_and_motion": "S 91%; stretches Ta–S"}, {"frequency_cm-1": 299, "symmetry": "E1", "allowed_in": "Raman and infrared", "gruneisen_parameter": 0.57, "slope_cm-1_per_GPa": 1.5, "kinetic_energy_and_motion": "S 93%; stretches Ta–S"}, {"frequency_cm-1": 323, "symmetry": "B1", "allowed_in": "neither Raman nor infrared", "gruneisen_parameter": 0.68, "slope_cm-1_per_GPa": 1.9, "kinetic_energy_and_motion": "S 91%; stretches Ta–S"}, {"frequency_cm-1": 324, "symmetry": "A2", "allowed_in": "infrared", "gruneisen_parameter": 1.16, "slope_cm-1_per_GPa": 3.2, "kinetic_energy_and_motion": "S 88%; stretches Ta–S"}, {"frequency_cm-1": 326, "symmetry": "E2", "allowed_in": "Raman", "gruneisen_parameter": 0.62, "slope_cm-1_per_GPa": 1.8, "kinetic_energy_and_motion": "S 83%, Ta 17%; stretches Ta–S"}, {"frequency_cm-1": 328, "symmetry": "E1", "allowed_in": "Raman and infrared", "gruneisen_parameter": 0.76, "slope_cm-1_per_GPa": 2.1, "kinetic_energy_and_motion": "S 80%, Ta 20%; stretches Ta–S"}, {"frequency_cm-1": 329, "symmetry": "B1", "allowed_in": "neither Raman nor infrared", "gruneisen_parameter": 0.72, "slope_cm-1_per_GPa": 2.0, "kinetic_energy_and_motion": "S 100%"}, {"frequency_cm-1": 330, "symmetry": "A1", "allowed_in": "Raman", "gruneisen_parameter": 0.64, "slope_cm-1_per_GPa": 1.8, "kinetic_energy_and_motion": "S 93%; stretches Ta–S"}, {"frequency_cm-1": 332, "symmetry": "B2", "allowed_in": "neither Raman nor infrared", "gruneisen_parameter": 1.12, "slope_cm-1_per_GPa": 3.2, "kinetic_energy_and_motion": "S 91%; stretches Ta–S"}, {"frequency_cm-1": 333, "symmetry": "A2", "allowed_in": "infrared", "gruneisen_parameter": 0.33, "slope_cm-1_per_GPa": 0.9, "kinetic_energy_and_motion": "S 89%; stretches Ta–S"}, {"frequency_cm-1": 334, "symmetry": "E1", "allowed_in": "Raman and infrared", "gruneisen_parameter": 0.66, "slope_cm-1_per_GPa": 1.9, "kinetic_energy_and_motion": "S 94%"}, {"frequency_cm-1": 334, "symmetry": "E2", "allowed_in": "Raman", "gruneisen_parameter": 0.75, "slope_cm-1_per_GPa": 2.2, "kinetic_energy_and_motion": "S 93%"}, {"frequency_cm-1": 339, "symmetry": "A1", "allowed_in": "Raman", "gruneisen_parameter": 0.88, "slope_cm-1_per_GPa": 2.6, "kinetic_energy_and_motion": "S 100%"}, {"frequency_cm-1": 343, "symmetry": "B2", "allowed_in": "neither Raman nor infrared", "gruneisen_parameter": 0.44, "slope_cm-1_per_GPa": 1.3, "kinetic_energy_and_motion": "S 88%; stretches Ta–S"}, {"frequency_cm-1": 364, "symmetry": "E1", "allowed_in": "Raman and infrared", "gruneisen_parameter": 1.51, "slope_cm-1_per_GPa": 4.7, "kinetic_energy_and_motion": "S 92%; stretches Ta–S"}, {"frequency_cm-1": 369, "symmetry": "E2", "allowed_in": "Raman", "gruneisen_parameter": 1.43, "slope_cm-1_per_GPa": 4.5, "kinetic_energy_and_motion": "S 93%; stretches Ta–S"}, {"frequency_cm-1": 390, "symmetry": "A2", "allowed_in": "infrared", "gruneisen_parameter": 1.25, "slope_cm-1_per_GPa": 4.2, "kinetic_energy_and_motion": "S 85%; stretches Ta–S"}, {"frequency_cm-1": 391, "symmetry": "E2", "allowed_in": "Raman", "gruneisen_parameter": 1.29, "slope_cm-1_per_GPa": 4.3, "kinetic_energy_and_motion": "S 96%; stretches Ta–S"}, {"frequency_cm-1": 394, "symmetry": "E1", "allowed_in": "Raman and infrared", "gruneisen_parameter": 1.25, "slope_cm-1_per_GPa": 4.2, "kinetic_energy_and_motion": "S 97%; stretches Ta–S"}, {"frequency_cm-1": 399, "symmetry": "B1", "allowed_in": "neither Raman nor infrared", "gruneisen_parameter": 1.13, "slope_cm-1_per_GPa": 3.9, "kinetic_energy_and_motion": "S 94%; stretches Ta–S"}, {"frequency_cm-1": 412, "symmetry": "B2", "allowed_in": "neither Raman nor infrared", "gruneisen_parameter": 1.29, "slope_cm-1_per_GPa": 4.6, "kinetic_energy_and_motion": "S 91%; stretches Ta–S"}, {"frequency_cm-1": 420, "symmetry": "A1", "allowed_in": "Raman", "gruneisen_parameter": 1.2, "slope_cm-1_per_GPa": 4.3, "kinetic_energy_and_motion": "S 98%; stretches Ta–S"}], "bulk_modulus_GPa": 116, "percent_change_of_axes_for_1_percent_of_volume": {"a": 0.32, "c": 0.36}}, "structure": {"cell": {"a": 5.763, "c": 12.631}, "sites": [["Ta", "2a", 0, 0, 0], ["Ta", "2c", "1/3", "2/3", 0.25], ["Ta", "4f", "1/3", "2/3", 0.5024], ["S", "12i", -0.0014, 0.3316, 0.8754]], "relaxed_in": "r²SCAN", "starting_structure": "a guess, made by putting other elements into another crystal's structure, and relaxing or resizing it with learned potentials"}, "ground_state": {"method": "r²SCAN", "program": "dft", "energy_above_hull_meV_per_atom": 0, "magnetic_order": "antiferromagnetic"}, "notes_on_the_results": {"notes": ["A separate calculation of its harmonic spectrum, by frozen waves, found no imaginary mode at its own wavevectors.", "The remaining notes are on the crystal's structure and ground state.", "Calculated moments can open a gap as narrow as this crystal's in one that is really a metal, as r²SCAN's do in TaSe₂, though a real gap may also be wider."]}, "run_times": {"this_property": ["r²SCAN relaxation in a fixed cell, 5 runs (20 atoms, 147 k-points, spin-polarised): from 17 s (1 step) to 97 s (4 steps) on 16 vCPUs, summing to 3.4 min.", "r²SCAN finite-difference Γ-point phonons with their ground state, 3 runs (20 atoms, 147 k-points, spin-polarised): 7.7 to 27 min each on 16 vCPUs, summing to 58 min.", "Together these used 16 vCPU-hours."]}}